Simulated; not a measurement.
{"formula": "NaVO2", "space_group": "C2/m", "property": "band gap", "method": {"name": "HSE06, without phonons or spin–orbit coupling", "program": "dft", "known_error": "In our tests on seven magnetic oxides of Ti or V, HSE06's gap was 0.9 to 2.2 eV wider than the measured one."}, "notes": ["Whether the gap is direct is judged in the zone of the magnetic cell, which is twice as large as the crystal's primitive cell and folds its bands.", "HSE06 can hold up moments and open a false gap in a compound that is really a metal, as many with one d electron or a mixed valence are.", "The remaining notes are on the crystal's structure and ground state.", "r²SCAN+U can choose the wrong magnetic order, or give one to a crystal that really has none.", "With a U, an order of the d orbitals can distort a crystal far more than it really does."], "caution": "The crystal's structure or ground state is in some doubt; see the notes after the results.", "structure": {"cell": {"a": 5.27, "b": 2.971, "c": 5.637, "beta": 108.67}, "sites": [["Na", "2a", 0, 0, 0], ["V", "2d", 0, 0.5, 0.5], ["O", "4i", 0.2288, 0, 0.7028]], "relaxed_in": "r²SCAN+U (U = 1 eV on V)", "starting_structure": "a calculated one from the Materials Project"}, "values": {"band_gap_eV": 2.47, "gap_type": "indirect", "least_direct_gap_eV": 3.03, "sizes_of_the_largest_moments_within_atomic_spheres_μB": {"V": 1.53}}, "measured": ["Measured: ordered moment 0.98 μB (powder, for V)."], "ground_state": {"method": "r²SCAN+U", "program": "dft", "energy_above_hull_meV_per_atom": 0, "band_gap_eV": 1.06, "magnetic_order": "antiferromagnetic", "kind_of_order_is_decided_in_this_method": false}, "notes_on_the_results": {"notes": ["The remaining notes are on the crystal's structure and ground state.", "The crystal's structure is within 0.1 Å of space group R-3m.", "The crystal's relaxation began in space group R-3m with 4 atoms in the primitive cell, and didn't keep that symmetry.", "The magnetic order is undecided, since the states that were compared may fill their orbitals differently."]}, "run_times": {"this_property": ["HSE06 single point with band energies (8 atoms, 80 k-points, bands at 4 k-points, spin-polarised): 18 s on 16 vCPUs (AMD EPYC)."]}}